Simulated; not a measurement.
{"formula": "Sc4CuC2Sb", "space_group": "P-6m2", "property": "optical response and colour of a metal", "method": {"name": "r²SCAN", "program": "dft", "known_error": "In our tests on 21 metals, its reflectance near 633 nm missed the measured one by 4 percentage points in the median, but by 19 to 28 in copper, TiN and AuAl₂, and in an earlier test by 38 in VN."}, "notes": ["The spectrum is that of independent particles, without local fields or spin–orbit coupling. The free electrons' damping isn't calculated, but taken as 0.1 eV. The transitions between bands are smeared by 0.1 eV, and their lifetimes, which would smooth peaks and dips, are left out.", "A reflectance is a flat surface's at normal incidence, and the colour is that of its mirror reflection in daylight. They and ε are means over polarisations. The film is free-standing and has that mean ε, and the sunlight is AM1.5G. The sphere is far smaller than the wavelength, and a value for a range is a mean over photon energy. The dip is the lowest clear local minimum from 390 to 750 nm, and its place is only rough.", "These are the figures of the magnetic order that is given, and can change much with that order. The plasma energy and colour can be far off if the moments are false.", "The lowest plasmon is taken as the first energy at which ε₁ rises through zero with an ε₂ under 2, or under 5 if that zero is sharp. The strongest peak of energy loss can lie far higher. Over 8 eV ε₁ often grazes zero, so the plasmon can be many eV wide, and another zero could have counted. Its energy hasn't been tested against measurement."], "caution": "The crystal's structure or ground state is in some doubt; see the notes after the results.", "values": {"unscreened_plasma_energy_of_free_electrons_eV": 4.03, "least_unscreened_plasma_energy_over_polarisations_eV": 1.07, "polarisation_of_plasmon_and_onset": "across c", "lowest_plasmon_eV": 13.28, "interband_onset_eV": null, "reflectance_percent": {"450 nm": 50, "550 nm": 49, "633 nm": 48, "650 nm": 47}, "permittivity_at_633_nm": {"ε1": 4.8, "ε2": 15}, "dip_in_reflectance": {"wavelength_nm": 700, "reflectance_percent": 45}, "interband_ε2": {"0.5 eV": 34, "0.75 eV": 27, "1 eV": 18, "1.25 eV": 17, "1.5 eV": 12, "2 eV": 15, "3 eV": 10, "5 eV": 6.4}, "colour_CIELAB": {"L*": 75, "a*": -1, "b*": -1, "C*": 1}, "sunlight_absorbed_by_an_opaque_piece_percent": 48, "daylight_through_a_10_nm_film_percent": 28, "width_of_hyperbolic_range_eV": 0.0, "absorption_of_a_small_sphere_in_water_um2_per_um3": {"400 to 700 nm": 17, "700 to 1350 nm": 6.9}, "mean_interband_ε2_from_800_to_2500_nm": 21}, "structure": {"cell": {"a": 3.389, "c": 13.632}, "sites": [["Sc", "2g", 0, 0, 0.3229], ["Sc", "2h", "1/3", "2/3", 0.1462], ["Cu", "1a", 0, 0, 0], ["C", "2i", "2/3", "1/3", 0.2382], ["Sb", "1d", "1/3", "2/3", 0.5]], "relaxed_in": "r²SCAN", "starting_structure": "a calculated one from the Open Quantum Materials Database"}, "ground_state": {"method": "r²SCAN", "program": "dft", "energy_above_hull_meV_per_atom": 114, "magnetic_order": "ferromagnetic", "kind_of_order_is_decided_in_this_method": false}, "notes_on_the_results": {"notes": ["The free electrons' plasma energy is 4.03 eV (4.9 across c and 1.1 along c). The plasmon is given for light polarised across c, where the crystal conducts best. That polarisation's ε₁ first rises through zero at 1.71 eV, but with an ε₂ of 14 that is too damped to count as a plasmon. The lowest zero that is sharp, or has little loss, is the plasmon at 13.28 eV.", "Up to 8 eV, the mean ε₂ of the transitions between bands has a local peak of 17 at 2.4 eV. For light polarised across c, the ε₂ of the transitions between bands is already over 1 at 0.3 eV, the lowest energy that is looked at, so no onset is given. A clear window, in which it stays under 1 just above the plasmon, is looked for only where the plasmon lies under 5 eV.", "At 633 nm, depending on the polarisation, it reflects 51% across c and 42% along c, a contrast of 9 points.", "The absorption of a small sphere of it in water has no strong, clear peak between 0.5 and 5 eV, but rises to 78 μm² per μm³ by 5 eV. The sphere's plasmon needs ε₁ near −3.5 and a small ε₂.", "From 0.3 eV, the lowest energy that is looked at, to 1.71 eV, ε₁ is negative for one polarisation and positive for another, and that is the widest of several such stretches. But to count as hyperbolic it has to be larger in size than ε₂ in both, and no such range is 0.05 eV wide. Within that stretch it comes nearest at 0.88 eV, where ε is −25 + 25i across c and 16 + 14i along c.", "The remaining notes are on the crystal's structure and ground state.", "The magnetic order is undecided, since a rougher run with opposed spins, which are slight within the atomic spheres, ended near or below parallel spins and wasn't followed up. DFT often gives a metal weak moments that the real one lacks, so this one's may not be real."]}, "run_times": {"this_property": ["r²SCAN single point with independent-particle optics (8 atoms, 900 k-points, 106 bands, k·p interpolation between the k-points, spin-polarised): 4.6 min on 4 vCPUs (Intel Xeon)."]}}